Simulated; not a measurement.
{"formula": "Ag2Te2Se5", "space_group": "Ima2", "property": "orbital make-up of the electronic states", "method": {"name": "r²SCAN+rVV10, with Löwdin's projections of the states", "program": "our DFT code", "known_error": "In our tests on 61 crystals, our DFT code and VASP agreed within 0.05 eV on a centre and 1 point on a share nine times in ten, but another choice of orbitals often changes a share by 10 to 60% of itself, and typically moves a centre by 0.1 eV, or by 0.3 for an early metal's d and 0.7 for a metal's p."}, "notes": ["Our DFT code projects the states on free atoms' orbitals, made orthogonal by Löwdin's method, and our own script averages over energy, so counts and shares are approximate.", "A shell's centre is the mean energy of the middle 80% of its filled states, over all its element's atoms, and its marks are the means around their 10% and 90% points. Its count includes its share of the bonds, so a formally empty shell has one too.", "Energies are from the valence-band top, and states are counted down to −12 eV, or −17 for Te 5s, Te 5p and Se 4p. A shell may have gaps between its marks, so its centre is a mean and needn't be a level. Weight in a distant band can pull a mark far out, and the centre too.", "The shares of the highest filled and the lowest empty state are means over any states that are degenerate with them. Those within 0.3 eV can differ, since a flatter band nearby can outweigh that state.", "The rest of the states lies in shells that aren't named, such as most elements' outer s, or in no orbital, as between the atoms. Most metals' empty p shells aren't projected on, so their neighbours' counts and shares take in part of that weight.", "These states are calculated without spin–orbit coupling, which would split Se 4p and Te 5p.", "The remaining notes are on the crystal's structure and ground state.", "r²SCAN+rVV10 puts Cu's and Ag's filled d levels too high, so such a compound's gap is typically 0.6 to 1.1 eV too narrow, and can close."], "caution": "The crystal's structure or ground state is in some doubt; see the notes after the results.", "structure": {"cell": {"a": 17.647, "b": 6.85, "c": 8.263}, "sites": [["Ag", "8c", 0.1303, 0.06, 0], ["Te", "4a", 0, 0, 0.4825], ["Te", "4b", 0.25, 0.5558, 0.9638], ["Se", "4b", 0.25, 0.2407, 0.116], ["Se", "8c", 0.0566, 0.2346, 0.2885], ["Se", "8c", 0.138, 0.7096, 0.1126]], "relaxed_in": "r²SCAN+rVV10", "starting_structure": "a calculated one from the Alexandria database"}, "values": {"filled_shells": {"Ag 4d": {"electrons_per_atom": 9.8, "centre_eV": -3.27, "lower_mark_eV": -4.3, "upper_mark_eV": -1.6}, "Te 5s": {"electrons_per_atom": 1.9, "centre_eV": -12.03, "lower_mark_eV": -14.9, "upper_mark_eV": -6.0}, "Te 5p": {"electrons_per_atom": 3.3, "centre_eV": null, "lower_mark_eV": null, "upper_mark_eV": -2.0}, "Se 4p": {"electrons_per_atom": 4.5, "centre_eV": -2.57, "lower_mark_eV": -5.4, "upper_mark_eV": -0.4}}, "shares_within_0.3_eV_of_the_valence_band_top_percent": {"Se 4p": 75, "Ag 4d": 18, "Te 5p": 3, "Te 5s": 1, "the rest": 3}, "shares_within_0.3_eV_of_the_conduction_band_bottom_percent": {"Se 4p": 45, "Te 5p": 38, "Te 5s": 3, "Ag 4d": 3, "the rest": 10}, "shares_of_the_highest_filled_state_percent": {"Se 4p": 77, "Ag 4d": 17, "Te 5p": 1, "Te 5s": 1, "the rest": 3}, "shares_of_the_lowest_empty_state_percent": {"Te 5p": 44, "Se 4p": 38, "Te 5s": 5, "Ag 4d": 2, "the rest": 12}}, "ground_state": {"method": "r²SCAN+rVV10", "program": "our DFT code", "energy_above_hull_meV_per_atom": 75, "magnetic_order": "none"}, "notes_on_the_results": {"notes": ["Part of Te 5p lies far down, among the s bands, which pull its lower mark down to −10.0 eV, and can pull its centre too, which comes out at −4.51 eV, so neither is given as a value.", "The remaining notes are on the crystal's structure and ground state.", "The ground state's band edges weren't searched for again with spin–orbit coupling, so its gap with that may be too wide."]}, "run_times": {"this_property": ["Our DFT code, r²SCAN+rVV10 single point with density of states (18 atoms, 5×5×5 k-mesh, 9×9×9 k-mesh for the density of states): 2.1 min on 16 vCPUs (Intel Xeon)."]}}